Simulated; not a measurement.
{"property": "binding of a point defect to a dislocation", "host": "Si", "host_structure": "diamond-cubic", "dislocation": "Lomer edge dislocation", "burgers_vector": "1/2⟨110⟩, 3.85 Å long", "line": "⟨110⟩", "glide_plane": "{001}", "form": "5/7 ring (rings as seen along the line)", "defect": "interstitial Zr", "series": ["Interstitials at the Lomer edge dislocation in Si, by defect", "Interstitial Zr at the dislocations of Si, by dislocation", "Interstitial Zr at the Lomer edge dislocation in diamond-cubic elements, by host"], "definition": "The defect's energy in the perfect crystal less that at its best place found at the core, each over the same cell without it, so that a positive value means attraction. The defect is defined by the atoms added and removed, and may take any shape. The main value has the Fermi level at the middle of each method's own gap, and on each side the charge that HSE06 makes stable there, among those found. The cores' own bands keep their filling.", "cell": "A periodic cell of 560 atoms, 15.4 Å long along the line, has two straight dislocations of opposite sign. Each lies 19 Å from the nearest other, and the cell was strained to cancel its mean stress, except along the line. One dislocation takes the defect.", "method": "Plane-wave PAW DFT in our DFT code, at 0 K, with no vibrations or spin–orbit coupling. Every run has a cutoff of 330 eV (the middle of its fade, and below the program's default for many elements) and Gaussian smearing of 0.01 eV. r²SCAN relaxed the structures, at its own lattice. The values in HSE06 and a dielectric-dependent r²SCAN hybrid (8.5% exact exchange, which is 1/ε∞ in r²SCAN) are single points on those. Each supercell's energy follows our DFT code's search for lower electronic states, magnetic ones included. The reference is a perfect supercell of 576 atoms with the same length along the line. Forces are under 0.02 eV/Å, at the k-point (¼, ¼, ¼). Charged cells have Kumagai and Oba's correction, with r²SCAN's static permittivity (a mean of 11.7), and the two cells are aligned by the potential at the atoms farthest from the cores. A charge counts only where our own test finds its carriers bound to the defect, and not spread through the cell or along a core. A carrier that only a hybrid's own relaxation would trap is missed.", "search": "At the core the learned potential PET-MAD made 96 relaxations, from unlike hollows and other places and from random leaps. At each charge of the main search another learned potential relaxed 76 starts. In 80 more in all, the interstitial had changed places with a near atom. DFT relaxed 12 structures: the lowest of those, and at other charges its own lowest. The perfect crystal was searched likewise, with 6 in DFT.", "known_errors": "This kind of calculation missed its small check against measurements. In Si, r²SCAN binds neutral O 44% and neutral B 90% more strongly than measured, and neutral Au 53% more weakly, though measurements average over sites. A weaker check of sites, mostly against images of nitride alloys, passed with 9 of 10: in eight cases in GaN, AlN and diamond (four from one experiment) r²SCAN puts the solute on the observed side of the core, as its size alone would, and in GaN it picks the dislocation that gathers more Al, but not the one that gathers more Mg. Binding energies in other hosts, and the charge levels, are unchecked. In 15 repeats, a cell with 1.8 times the atoms changed r²SCAN's binding by 0.025 eV (3%) on average, and by up to 0.08 eV (20%) for a charged dopant in GaAs. In 5, a longer line changed it by 0.016 eV (1%) on average. In 29 random cases, two searches from different seeds, one twice as wide and neither with exchanges of atoms, gave main values within 0.05 eV in 25. For a vacancy and an interstitial in SiC they differed by 0.6 and 0.7 eV (19 and 66%). In 6 cases the energy at some charge differed by over 0.1 eV, so the other charges and the levels are less sure. On 67 bindings in 14 semiconductors, r²SCAN in VASP differed by 0.024 eV (2%) on average, and at most by 0.18 eV (43%), for Cu in InP. That leaves out five in which VASP ended in another spin state, and those in which it gave no value. In 58 tests of r²SCAN, PBEsol and RPBE on small cells, these settings gave forces within 0.5% of those at 600 eV with the default cores.", "doubts": ["Some of these results are doubtful; see the notes after them."], "charge": {"at_the_core": 0, "in_the_perfect_crystal": 1}, "binding_energy_eV": {"r²SCAN": 1.88, "HSE06": 1.74, "dielectric-dependent r²SCAN hybrid": 1.86}, "by_charge": {"+3": {"r²SCAN at the core": "not calculated", "r²SCAN in the perfect crystal": "10 Si at 2.51–2.87 Å, 1.0 μB, and metastable, as freeing carriers to a band gains 0.21 eV"}, "+2": {"r²SCAN at the core": "10 Si at 2.58–3.09 Å, 0.0 μB, but not stable while the clean core is neutral, so the core itself may hold these carriers", "r²SCAN in the perfect crystal": "10 Si at 2.48–2.88 Å, 0.0 μB, and metastable, as freeing carriers to a band gains 0.08 eV"}, "+1": {"r²SCAN at the core": "9 Si at 2.62–3.18 Å, 1.0 μB", "r²SCAN in the perfect crystal": "10 Si at 2.52–2.81 Å, 3.0 μB", "binding_eV": {"r²SCAN": 1.62, "HSE06": 1.5}}, "0": {"r²SCAN at the core": "9 Si at 2.60–3.14 Å, 0.0 μB", "r²SCAN in the perfect crystal": "10 Si at 2.49–2.88 Å, 0.0 μB", "binding_eV": {"r²SCAN": 2.13, "HSE06": 2.12}}, "−1": {"r²SCAN at the core": "not calculated", "r²SCAN in the perfect crystal": "10 Si at 2.49–2.83 Å, 1.0 μB"}, "−2": {"r²SCAN at the core": "not calculated", "r²SCAN in the perfect crystal": "10 Si at 2.50–2.81 Å, 0.0 μB, and metastable, as freeing carriers to a band gains 0.16 eV"}}, "charge_levels": {"about": "Transitions between the charges that count, in eV above the perfect crystal's valence edge, so with no shallow, hydrogen-like ones. HSE06 has only the charges that r²SCAN makes stable in or near its gap, at the core or in the crystal. The core's are given only within the window in which the clean core stays neutral, as judged by the clean array's bands and by opening a bond to trap two carriers.", "r²SCAN": {"crystal's_gap": 0.77, "in_the_perfect_crystal": {"+1/0": 0.64, "0/−1": 0.7}, "window": [0.21, 0.54], "at_the_core": "none found", "binding_eV_with_the_Fermi_level_at_the_window's_ends": [1.7, 2.03]}, "HSE06": {"crystal's_gap": 1.15, "in_the_perfect_crystal": {"+3/+2": 0.01, "+2/+1": 0.16, "+1/0": 0.95, "0/−1": 1.07}, "window": [0.23, 0.93], "at_the_core": {"+1/0": 0.34}, "binding_eV_with_the_Fermi_level_at_the_window's_ends": [1.5, 2.1]}}, "structures_in_r²SCAN": {"about": "Of the main states. Atoms are given in Å from the guest, with z along the line, and at the core y normal to {001}. The crystal's nearest neighbours are 2.36 Å apart. An interstitial's clean site is the six nearest atoms of the clean cell. A Löwdin charge depends on its basis, and suits only a comparison of the two places.", "clean_core": {"period_ang": 3.85, "in_7.70_ang_of_line": {"rings_of_3_4_5_or_7_atoms": {"5": 4, "7": 4}, "atoms_without_their_four_usual_neighbours": {}}, "shortest_and_longest_bonds_ang": {"Si–Si": [2.27, 2.56]}, "least_and_greatest_bond_angle_deg": [96, 129]}, "at_the_core": {"ang_from_the_core's_middle": 1.6, "side": "away from the extra half-plane (stretched)", "clean_site's_Voronoi_volume_percent_over_the_crystal's": 11.7, "electron's_potential_energy_at_the_clean_site_over_the_far_atoms'_eV": -0.37, "nearest_atoms": "9 Si at 2.60–3.14 Å", "host_atoms_that_moved_over_0.3_bonds": 0, "Lowdin_charge_e": 0.52, "moment_added_to_the_cell_muB": 0.0, "atoms": ["Zr 0.00 0.00 0.00", "Si -0.51 -1.65 -1.94", "Si -0.51 -1.65 1.94", "Si 2.25 -0.19 -1.80", "Si 2.25 -0.19 1.80", "Si 1.05 2.77 0.00", "Si 2.81 1.16 0.00", "Si -1.40 2.75 0.00", "Si -2.96 1.00 0.00", "Si -0.39 -3.11 0.00", "Si -2.66 -0.36 1.93", "Si -2.66 -0.36 -1.93"]}, "in_the_perfect_crystal": {"nearest_atoms": "10 Si at 2.52–2.81 Å", "host_atoms_that_moved_over_0.3_bonds": 0, "Lowdin_charge_e": 0.15, "moment_added_to_the_cell_muB": 3.0, "guest's_Hirshfeld_moment_muB": 0.88, "charge_correction_eV": 0.07, "atoms": ["Zr 0.00 0.00 0.00", "Si 1.19 -0.84 -2.06", "Si 1.19 -0.84 2.06", "Si 0.00 2.53 0.00", "Si -2.38 -0.84 0.00", "Si 1.15 1.62 -1.99", "Si 1.15 1.62 1.99", "Si -1.15 -1.63 -1.99", "Si -2.30 1.62 0.00", "Si -1.15 -1.63 1.99", "Si 2.30 -1.63 0.00"]}}, "notes_on_the_results": {"doubts": ["So whatever happens over about 5 Å from a core may owe more to the cell than to a lone dislocation."]}, "run_times": ["r²SCAN relaxation of the host alone in the dipole's cell, with a search for lower electronic states, in our DFT code (560 atoms): 302 s on 32 vCPUs (AMD EPYC).", "a search of a defect's sites and shapes, with the learned potential PET-MAD, 2 runs (560 to 576 atoms): 297 to 452 s each on 16 vCPUs (AMD EPYC).", "r²SCAN relaxation of the defect in the dipole's cell, with a search for lower electronic states, in our DFT code, 12 runs (561 atoms): 43 to 99 s each on one H100.", "relaxations with a learned potential, and not DFT, 18 runs (561 to 577 atoms): 6 to 19 s each on one shared H100.", "HSE06 single point of the defect in the dipole's cell, with a search for lower electronic states, in our DFT code, 2 runs (561 atoms): 59 to 62 s each on one H100.", "HSE06 single point of the host alone in the dipole's cell, with a search for lower electronic states, in our DFT code (560 atoms): 49 s on one H100.", "r²SCAN relaxation of carriers that the clean core traps, in the dipole's cell, with a search for lower electronic states, in our DFT code, 2 runs (560 atoms): 529 to 591 s each on 32 vCPUs (AMD EPYC).", "dielectric-dependent r²SCAN hybrid single point of the defect in the dipole's cell, with a search for lower electronic states, in our DFT code (561 atoms): 84 s on one H100.", "dielectric-dependent r²SCAN hybrid single point of the host alone in the dipole's cell, with a search for lower electronic states, in our DFT code (560 atoms): 56 s on one H200.", "r²SCAN relaxation of the host alone in the perfect supercell, with a search for lower electronic states, in our DFT code (576 atoms): 321 s on 32 vCPUs (AMD EPYC).", "r²SCAN relaxation of the defect in the perfect supercell, with a search for lower electronic states, in our DFT code, 6 runs (577 atoms): 50 to 135 s each on one H100.", "HSE06 single point of the defect in the perfect supercell, with a search for lower electronic states, in our DFT code, 6 runs (577 atoms): 56 to 258 s each on one H100.", "HSE06 single point of the host alone in the perfect supercell, with a search for lower electronic states, in our DFT code (576 atoms): 47 s on one H100.", "dielectric-dependent r²SCAN hybrid single point of the defect in the perfect supercell, with a search for lower electronic states, in our DFT code (577 atoms): 116 s on one H100.", "dielectric-dependent r²SCAN hybrid single point of the host alone in the perfect supercell, with a search for lower electronic states, in our DFT code (576 atoms): 56 s on one H200."]}